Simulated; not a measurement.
{"formula": "Y4BiSbSe2", "space_group": "P2/m", "property": "relaxed structure and formation energy", "method": {"name": "r²SCAN+rVV10", "program": "dft"}, "notes": ["A learned potential took the relaxation's first steps, and DFT finished it. No distortion of lower symmetry was looked for, except any that an order of spins or orbitals brings, so the crystal may be unstable against one.", "The values with spin–orbit coupling rest on a further run, with no atom moved. All the others leave it out.", "The hull is built from a list of measured and predicted phases of these elements, in the same method. Most of those were relaxed by a learned potential and then loosely by DFT, which in a few left the potential's cell as it was.", "In our tests the cohesive energies of 22 transition metals missed by 0.4 eV per atom on average, and a compound carries its elements' errors in proportion.", "Without spin–orbit coupling, which lowers free atoms of Tl, Pb, Bi and Po, the cohesive energy is too high.", "The states at the Fermi level are averaged over about 0.1 eV.", "A label such as Y1 counts that element's sites, in the structure's order.", "The formation energy is relative to hcp Y (ferromagnetic in r²SCAN+rVV10, unlike the real metal; the moments lower that metal by about 40 meV per Y atom), rhombohedral Bi, rhombohedral Sb and trigonal Se.", "Our list of phases has no other structure of this formula, so none was compared."], "structure": {"cell": {"a": 7.322, "b": 4.243, "c": 7.353, "beta": 109.54}, "sites": [["Y", "2m", 0.2626, 0, 0.75], ["Y", "2n", 0.2658, 0.5, 0.2594], ["Bi", "1a", 0, 0, 0], ["Sb", "1f", 0, 0.5, 0.5], ["Se", "1e", 0.5, 0.5, 0], ["Se", "1g", 0.5, 0, 0.5]], "relaxed_in": "r²SCAN+rVV10", "before_relaxation": {"source": "a calculated one from the Alexandria database", "space_group": "P2/m", "cell": {"a": 7.384, "b": 4.271, "c": 7.387, "beta": 109.57}, "sites": [["Y", "2m", 0.2641, 0, 0.7505], ["Y", "2n", 0.2684, 0.5, 0.2611], ["Bi", "1a", 0, 0, 0], ["Sb", "1f", 0, 0.5, 0.5], ["Se", "1e", 0.5, 0.5, 0], ["Se", "1g", 0.5, 0, 0.5]]}}, "values": {"formation_energy_eV_per_atom": -1.647, "energy_above_hull_meV_per_atom": 16, "cohesive_energy_eV_per_atom": 5.16, "band_gap_eV": 0.0, "states_at_fermi_level_per_eV_per_atom": 0.38, "unenhanced_sommerfeld_coefficient_mJ_per_K2_per_mol_of_atoms": 0.91, "density_g_per_cm3": 6.51, "volume_Å3_per_atom": 26.91, "magnetic_order": "none", "formation_energy_with_spin_orbit_eV_per_atom": -1.642, "band_gap_with_spin_orbit_eV": 0.0, "states_at_fermi_level_with_spin_orbit_per_eV_per_atom": 0.39, "dimensions_of_bonding": 3, "is_polar": false, "nearest_neighbours_Å": {"Y–Se": 2.92, "Y–Sb": 3.04, "Y–Bi": 3.07}, "neighbours": {"Y1": "3 Se (1 at 2.92 and 2 at 2.96 Å), 2 Sb at 3.04 Å and 1 Bi at 3.07 Å", "Y2": "3 Se (2 at 2.92 and 1 at 2.96 Å), 1 Sb at 3.04 Å and 2 Bi at 3.07 Å", "Bi": "6 Y at 3.07 Å [octahedron]", "Sb": "6 Y at 3.04 Å [octahedron]", "Se1": "6 Y at 2.96 Å [SeY₆ octahedron, angles 87 to 93°]", "Se2": "6 Y at 2.92 Å [SeY₆ octahedron, angles 87 to 93°]"}, "lowest_mixture_of_other_formulas": [{"formula": "YSe", "space_group": "Fm-3m", "share_of_atoms": 0.375, "formation_energy_eV_per_atom": -2.041, "structure_is_from": "the Materials Project"}, {"formula": "Y3Sb2Se", "space_group": "Immm", "share_of_atoms": 0.375, "formation_energy_eV_per_atom": -1.634, "structure_is_from": "OQMD"}, {"formula": "YBi", "space_group": "Fm-3m", "share_of_atoms": 0.25, "formation_energy_eV_per_atom": -1.141, "structure_is_from": "the Materials Project"}], "energy_above_that_mixture_meV_per_atom": 16}, "notes_on_the_results": {"notes": ["Through its 3 Se, each Y shares edges with 3 Y, and corners with 9 Y (Y–Se–Y 92 to 180°). That count leaves out Bi and Sb.", "No lower state came from starting with parallel spins."], "on_the_method": {"known_error": "On compounds with a large volume per atom in our tests, it missed measured formation enthalpies by 0.06 eV per atom and volumes by 1.7% on average. Its competing phases and elements may have used any of our builds. Put on one zero, their energies agreed within 0.13 meV per atom in nine of ten, but about one magnetic run in fifty ended in another state."}}, "run_times": {"relaxation_and_ground_state": ["The learned potential PET-MAD, first guess at the structure, which DFT may not use (8 atoms): 16 s on 4 vCPUs (Intel Xeon).", "r²SCAN+rVV10 single point, 2 runs (8 atoms): 13 s (144 k-points, light settings) and 14 s (48 k-points, spin-polarised) on 4 vCPUs (AMD EPYC).", "r²SCAN+rVV10 single point, 3 runs (8 atoms): from 6 s (420 k-points) to 8 s (144 k-points, spin-polarised, light settings) on 16 vCPUs (AMD EPYC), summing to 20 s.", "r²SCAN+rVV10 relaxation, 2 runs (8 atoms): 9 s (168 k-points, 5 steps) and 23 s (420 k-points, 4 steps) on 16 vCPUs (AMD EPYC).", "r²SCAN+rVV10 single point with band energies (8 atoms, 224 k-points, bands at 299 k-points): 15 s on 16 vCPUs (AMD EPYC).", "r²SCAN+rVV10 single point with density of states (8 atoms, 96 k-points, 768-point k-mesh for the density of states): 11 s on 16 vCPUs (AMD EPYC).", "r²SCAN+rVV10+SOC single point with density of states (8 atoms, 96 k-points, 768-point k-mesh for the density of states): 43 s on 16 vCPUs (AMD EPYC).", "Together these used 35 vCPU-minutes."]}}